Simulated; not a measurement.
{"formula": "K2HBr", "space_group": "Pnma", "property": "orbital make-up of the electronic states", "method": {"name": "r²SCAN+rVV10, with Löwdin's projections of the states", "program": "our DFT code", "known_error": "In our tests on 61 crystals, our DFT code and VASP agreed within 0.05 eV on a centre and 1 point on a share nine times in ten, but another choice of orbitals often changes a share by 10 to 60% of itself, and typically moves a centre by 0.1 eV, or by 0.3 for an early metal's d and 0.7 for a metal's p."}, "notes": ["Our DFT code projects the states on free atoms' orbitals, made orthogonal by Löwdin's method, and our own script averages over energy, so counts and shares are approximate.", "A shell's centre is the mean energy of the middle 80% of its filled states, over all its element's atoms, and its marks are the means around their 10% and 90% points. Its count includes its share of the bonds, so a formally empty shell has one too.", "Energies are from the valence-band top, and states are counted down to −12 eV, or −17 for K 3p and Br 4p. A shell may have gaps between its marks, so its centre is a mean and needn't be a level. Weight in a distant band can pull a mark far out, and the centre too.", "The shares of the highest filled and the lowest empty state are means over any states that are degenerate with them. Those within 0.3 eV can differ, since a flatter band nearby can outweigh that state.", "These states are calculated without spin–orbit coupling, which would split Br 4p.", "The remaining notes are on the crystal's structure and ground state.", "The gap in r²SCAN+rVV10 is typically 20 to 30% too narrow, by our tests."], "caution": "Some of these results are doubtful; see the notes after them.", "values": {"filled_shells": {"K 3p": {"electrons_per_atom": 6.0, "centre_eV": -13.12, "lower_mark_eV": -13.3, "upper_mark_eV": -13.0}, "H 1s": {"electrons_per_atom": 1.6, "centre_eV": -0.31, "lower_mark_eV": -0.6, "upper_mark_eV": -0.1}, "Br 4p": {"electrons_per_atom": 5.8, "centre_eV": -2.45, "lower_mark_eV": -2.8, "upper_mark_eV": -2.2}}, "shares_within_0.3_eV_of_the_valence_band_top_percent": {"H 1s": 86, "Br 4p": 2, "the rest": 12}, "shares_within_0.3_eV_of_the_conduction_band_bottom_percent": {"H 1s": 3, "Br 4p": 1, "the rest": 96}, "shares_of_the_highest_filled_state_percent": {"H 1s": 95, "the rest": 5}, "shares_of_the_lowest_empty_state_percent": {"H 1s": 2, "the rest": 97}}, "structure": {"cell": {"a": 7.403, "b": 4.379, "c": 14.198}, "sites": [["K", "4c", 0.1499, 0.25, 0.2473], ["K", "4c", 0.2116, 0.25, 0.5158], ["H", "4c", 0.4119, 0.25, 0.1093], ["Br", "4c", 0.1006, 0.25, 0.8648]], "relaxed_in": "r²SCAN+rVV10", "starting_structure": "a calculated one from the Alexandria database"}, "ground_state": {"method": "r²SCAN+rVV10", "program": "our DFT code", "energy_above_hull_meV_per_atom": 19, "magnetic_order": "none"}, "notes_on_the_results": {"notes": ["The highest energy at which K 3p holds most of the states is −12.90 eV, and the next band begins 9.85 eV above that.", "The rest of the states lies in shells that aren't named, such as most elements' outer s, or in no orbital, as between the atoms. At the conduction-band bottom it is so large that the named shells are a poor description. Most metals' empty p shells aren't projected on, so their neighbours' counts and shares take in part of that weight."]}, "run_times": {"this_property": ["Our DFT code, r²SCAN+rVV10 single point with density of states (16 atoms, 72 k-points, 416-point k-mesh for the density of states): 42 s on 16 vCPUs (Intel Xeon)."]}}